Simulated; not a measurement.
{"material": "Mo₀.₅W₀.₅Te₂ on PtTeS", "family": "stacked monolayers of transition-metal dichalcogenides", "design": {"first": "PtTeS", "second": "Mo0.5W0.5Te2"}, "what": "The band offsets of one monolayer on another. The barrier for an electron is the second sheet's conduction edge less the first's, and for a hole the first's valence edge less the second's. Where a sheet's two faces are of different elements, the one named last faces the other sheet. A polar sheet's free structure may be given either way up. No sheet's stability was tested. Structures are Cartesian, in Å.", "method": "Each free sheet is relaxed in r²SCAN+rVV10 within its structure type, after a rough relaxation in PBEsol. Its band edges against the vacuum are HSE06's, with r²SCAN's shift by spin–orbit coupling. A slightly strained common cell, relaxed in r²SCAN+rVV10, adds the dipole that joining makes. It stands for a twisted or incommensurate stack, on which the spacing and binding depend. The sheets' mixing of states and screening of each other are left out, as are excitons, and an alloy is one ordered cell. All is in VASP, without spin polarisation.", "check_against_measurements": {"summary": "Five measured barriers for electrons, all between dichalcogenides of Mo, W or Pt, were missed by 0.07 eV on average, and the difference between two that share a sheet by 0.13 eV, against 0.29 for predicting no change. Three are differences of excitons' energies that neglect their binding, so are probably too small (Baranowski 2017, Catanzaro 2023, Zhao 2024), one is converted from a valence offset (Li 2021, with Goryca 2019's gaps), and the only one from tunnelling spectra was missed by 0.26 eV (Zhang 2025). No polar sheet, no sheet of Zr, Hf or Pd, and no gap or binding energy was checked.", "properties": {"barrier for electrons": {"bar": "missed, with only five measured junctions and four independent changes, where it asks for six of each (their error in a change was 0.13 eV, against 0.29 for predicting none)", "least_change_taken_as_resolved": "0.3 eV"}}, "failed": {"barrier for holes": "an error in a change of 1.12 eV, against a bar of 0.35 and 1.07 for predicting no change, mostly through three doubtful measurements among nine"}}, "warnings": ["The telluride alloy is in its prismatic form. Grown crystals with over about 8% of W are distorted semimetals instead (Rhodes et al., arXiv:1610.02480)."], "caution": "Some of these results are doubtful; see the notes after them.", "first": {"name": "PtTeS", "formula": "PtTeS", "structure_type": "octahedra, like CdI₂", "edges_against_the_facing_vacuum_eV": {"r2SCAN": {"valence": -6.576, "conduction": -5.498}, "HSE06": {"valence": -6.78, "conduction": -5.339}, "HSE06_with_spin_orbit_shift": {"valence": -6.597, "conduction": -5.367}}, "edges_in_this_cell's_zone": ["Γ", "K"], "gap_eV": 1.23, "least_direct_gap_eV": 1.786, "vacuum_rise_from_far_to_facing_side_eV": 1.621, "before_relaxing": {"symbols": ["S", "Pt", "Te"], "cell": [[3.4463, 0.0, 0.0], [-1.72315, 2.984583, 0.0], [0.0, 0.0, 17.243592]], "positions": [[-0.0, 1.989722, 7.0], [0.0, 0.0, 8.359818], [1.72315, 0.994861, 10.243592]]}, "relaxed": {"symbols": ["S", "Pt", "Te"], "cell": [[3.755893, 0.0, 0.0], [-1.877947, 3.252699, 0.0], [0.0, 0.0, 16.6527]], "positions": [[-0.0, 2.168466, 7.0], [-0.0, 0.0, 8.208981], [1.877947, 1.084233, 9.6527]]}}, "second": {"name": "Mo0.5W0.5Te2", "formula": "MoWTe4", "structure_type": "trigonal prisms, with the metals ordered in a 2×2 cell", "edges_against_the_facing_vacuum_eV": {"r2SCAN": {"valence": -4.936, "conduction": -3.776}, "HSE06": {"valence": -5.115, "conduction": -3.632}, "HSE06_with_spin_orbit_shift": {"valence": -4.917, "conduction": -3.631}}, "edges_in_this_cell's_zone": ["K", "K"], "gap_eV": 1.286, "least_direct_gap_eV": 1.286, "vacuum_rise_from_far_to_facing_side_eV": 0.0, "before_relaxing": {"symbols": ["Te", "Mo", "Te", "Te", "Mo", "Te", "Te", "W", "Te", "Te", "W", "Te"], "cell": [[7.1788, 0.0, 0.0], [-3.5894, 6.217023, 0.0], [0.0, 0.0, 17.58497]], "positions": [[0.0, 2.072341, 7.0], [0.0, 0.0, 8.792485], [0.0, 2.072341, 10.58497], [-1.7947, 5.180853, 7.0], [-1.7947, 3.108512, 8.792485], [-1.7947, 5.180853, 10.58497], [3.5894, 2.072341, 7.0], [3.5894, 0.0, 8.792485], [3.5894, 2.072341, 10.58497], [1.7947, 5.180853, 7.0], [1.7947, 3.108512, 8.792485], [1.7947, 5.180853, 10.58497]]}, "relaxed": {"symbols": ["Te", "Mo", "Te", "Te", "Mo", "Te", "Te", "W", "Te", "Te", "W", "Te"], "cell": [[7.086138, -5.8e-05, 0.0], [-3.543119, 6.136863, 0.0], [0.0, 0.0, 17.595592]], "positions": [[-0.000896, 2.045103, 7.0], [0.002971, 0.001715, 8.797796], [-0.000896, 2.045103, 10.595592], [-1.772456, 5.113535, 7.0], [-1.768588, 3.070147, 8.797796], [-1.772456, 5.113535, 10.595592], [3.544124, 2.046201, 7.002349], [-0.003405, 6.134897, 8.797796], [3.544124, 2.046201, 10.593243], [1.772564, 5.114632, 7.002349], [1.768154, 3.066465, 8.797796], [1.772564, 5.114632, 10.593243]]}}, "alignment": "type III by the free sheets, with the conduction edge of PtTeS 0.45 eV below the valence edge of Mo₀.₅W₀.₅Te₂. The dipole would part those edges by 0.17 eV, but it includes electrons that cross between the sheets, which can't open a gap", "barriers_from_first_into_second_eV": {"electron": 1.115, "hole": -1.059}, "stack": {"principal_strains": [[0.0235, 0.0235], [-0.022, -0.022]], "spacing_A": 3.45, "rigid_binding_meV_per_A2": 18.09, "rise_of_second_sheet_by_the_dipole_eV": -0.622, "before_relaxing": {"symbols": ["S", "Pt", "Te", "S", "Pt", "Te", "S", "Pt", "Te", "S", "Pt", "Te", "S", "Pt", "Te", "S", "Pt", "Te", "S", "Pt", "Te", "S", "Pt", "Te", "S", "Pt", "Te", "S", "Pt", "Te", "S", "Pt", "Te", "S", "Pt", "Te", "S", "Pt", "Te", "Te", "Mo", "Te", "Te", "Mo", "Te", "Te", "W", "Te", "Te", "W", "Te", "Te", "Mo", "Te", "Te", "Mo", "Te", "Te", "W", "Te", "Te", "W", "Te", "Te", "Mo", "Te", "Te", "Mo", "Te", "Te", "W", "Te", "Te", "W", "Te", "Te", "Mo", "Te", "Te", "Mo", "Te", "Te", "W", "Te", "Te", "W", "Te"], "cell": [[13.860856, 0.0, 0.0], [-6.930429, 12.003734, 0.0], [0.0, 0.0, 23.740292]], "positions": [[-1.599331, 9.54143, 9.6527], [-3.19866, 11.08037, 8.443719], [-3.73177, 8.925853, 7.0], [2.132439, 8.618065, 9.6527], [0.533109, 10.157006, 8.443719], [-1e-06, 8.002489, 7.0], [5.864208, 7.694701, 9.6527], [4.264878, 9.233642, 8.443719], [3.731768, 7.079125, 7.0], [9.595977, 6.771337, 9.6527], [7.996647, 8.310278, 8.443719], [7.463537, 6.155761, 7.0], [-0.533111, 5.847973, 9.6527], [-2.13244, 7.386913, 8.443719], [-2.66555, 5.232396, 7.0], [3.198659, 4.924609, 9.6527], [1.599329, 6.463549, 8.443719], [1.066219, 4.309032, 7.0], [6.930428, 4.001244, 9.6527], [5.331098, 5.540185, 8.443719], [4.797988, 3.385668, 7.0], [10.662197, 3.07788, 9.6527], [9.062867, 4.616821, 8.443719], [8.529757, 2.462304, 7.0], [0.533109, 2.154516, 9.6527], [-1.06622, 3.693457, 8.443719], [12.261526, 1.53894, 7.0], [4.264879, 1.231152, 9.6527], [2.665549, 2.770093, 8.443719], [2.132439, 0.615576, 7.0], [7.996648, 0.307788, 9.6527], [6.397318, 1.846728, 8.443719], [-1.066221, 11.695946, 7.0], [4.797988, 11.388158, 9.6527], [10.129087, 0.923364, 8.443719], [2.665548, 10.772582, 7.0], [-5.3311, 10.464794, 9.6527], [0.0, 0.0, 8.443719], [6.397317, 9.849217, 7.0], [-1.422608, 5.172549, 16.740292], [10.705642, 6.168512, 14.942496], [-1.422608, 5.172549, 13.1447], [2.042607, 5.172549, 16.740292], [0.309999, 6.168511, 14.942496], [2.042607, 5.172549, 13.1447], [10.705642, 2.169412, 16.737943], [2.042607, 3.174722, 14.942496], [10.705642, 2.169412, 13.147049], [0.31, 2.169413, 16.737943], [-1.422607, 3.174723, 14.942496], [0.31, 2.169413, 13.147049], [5.50782, 5.172549, 16.740292], [3.775213, 6.168512, 14.942496], [5.50782, 5.172549, 13.1447], [8.973035, 5.172549, 16.740292], [7.240428, 6.168511, 14.942496], [8.973035, 5.172549, 13.1447], [3.775214, 2.169412, 16.737943], [8.973035, 3.174722, 14.942496], [3.775214, 2.169412, 13.147049], [7.240428, 2.169413, 16.737943], [5.507821, 3.174723, 14.942496], [7.240428, 2.169413, 13.147049], [-4.887823, 11.174416, 16.740292], [7.240427, 12.170379, 14.942496], [-4.887823, 11.174416, 13.1447], [-1.422608, 11.174417, 16.740292], [-3.155215, 12.170378, 14.942496], [-1.422608, 11.174417, 13.1447], [7.240428, 8.171279, 16.737943], [-1.422608, 9.17659, 14.942496], [7.240428, 8.171279, 13.147049], [-3.155215, 8.17128, 16.737943], [-4.887822, 9.17659, 14.942496], [-3.155215, 8.17128, 13.147049], [2.042606, 11.174416, 16.740292], [0.309999, 12.170379, 14.942496], [2.042606, 11.174416, 13.1447], [5.50782, 11.174417, 16.740292], [3.775213, 12.170378, 14.942496], [5.50782, 11.174417, 13.1447], [0.309999, 8.171279, 16.737943], [5.50782, 9.17659, 14.942496], [0.309999, 8.171279, 13.147049], [3.775213, 8.17128, 16.737943], [2.042606, 9.17659, 14.942496], [3.775213, 8.17128, 13.147049]]}, "relaxed": {"symbols": ["S", "Pt", "Te", "S", "Pt", "Te", "S", "Pt", "Te", "S", "Pt", "Te", "S", "Pt", "Te", "S", "Pt", "Te", "S", "Pt", "Te", "S", "Pt", "Te", "S", "Pt", "Te", "S", "Pt", "Te", "S", "Pt", "Te", "S", "Pt", "Te", "S", "Pt", "Te", "Te", "Mo", "Te", "Te", "Mo", "Te", "Te", "W", "Te", "Te", "W", "Te", "Te", "Mo", "Te", "Te", "Mo", "Te", "Te", "W", "Te", "Te", "W", "Te", "Te", "Mo", "Te", "Te", "Mo", "Te", "Te", "W", "Te", "Te", "W", "Te", "Te", "Mo", "Te", "Te", "Mo", "Te", "Te", "W", "Te", "Te", "W", "Te"], "cell": [[13.860856, 0.0, 0.0], [-6.930429, 12.003734, 0.0], [0.0, 0.0, 23.68052]], "positions": [[-1.597899, 9.534034, 9.576615], [-3.197937, 11.075572, 8.399354], [-3.734439, 8.921061, 7.006796], [2.129893, 8.620574, 9.575432], [0.533448, 10.155882, 8.402731], [0.001006, 8.002787, 7.009539], [5.856299, 7.691756, 9.571101], [4.259661, 9.233082, 8.398282], [3.734255, 7.079241, 7.005501], [9.594287, 6.771552, 9.572476], [7.992811, 8.308518, 8.395148], [7.462809, 6.153585, 7.0], [-0.521985, 5.856769, 9.568402], [-2.132566, 7.390732, 8.399984], [-2.666658, 5.235375, 7.006849], [3.211471, 4.922464, 9.566316], [1.599201, 6.464261, 8.39903], [1.070839, 4.310902, 7.008577], [6.932007, 4.003602, 9.573526], [5.332175, 5.540449, 8.395524], [4.801946, 3.387789, 7.003023], [10.660928, 3.093561, 9.561439], [9.063509, 4.618714, 8.395031], [8.524908, 2.466076, 7.003575], [0.541424, 2.151211, 9.547922], [-1.064289, 3.697241, 8.394947], [12.257666, 1.541779, 7.008077], [4.269076, 1.216924, 9.564335], [2.669764, 2.767259, 8.393664], [2.135211, 0.611827, 7.008078], [7.989258, 0.313008, 9.571861], [6.397326, 1.845009, 8.396941], [-1.067173, 11.694236, 7.009461], [4.782882, 11.394994, 9.557497], [10.125689, 0.926027, 8.39623], [2.662726, 10.77468, 7.00933], [-5.342618, 10.45028, 9.559855], [-0.002054, -0.001798, 8.38942], [6.393877, 9.843705, 7.005143], [-1.426447, 5.178391, 16.677347], [-3.159761, 6.169364, 14.842893], [-1.433413, 5.166903, 13.018928], [2.041162, 5.180082, 16.676123], [0.30266, 6.16981, 14.846208], [2.028239, 5.176402, 13.017041], [10.701277, 2.164826, 16.674663], [2.042245, 3.18173, 14.854885], [10.708159, 2.152824, 13.028398], [0.310228, 2.169628, 16.680034], [-1.429005, 3.17547, 14.857652], [0.304796, 2.167401, 13.044379], [5.508142, 5.176109, 16.669945], [3.772726, 6.167666, 14.841341], [5.503919, 5.176944, 13.004503], [8.971226, 5.174338, 16.670773], [7.240655, 6.166997, 14.838434], [8.972166, 5.168623, 13.00608], [3.779496, 2.170879, 16.673005], [8.972473, 3.173524, 14.842595], [3.769007, 2.178868, 13.024191], [7.240806, 2.166518, 16.667384], [5.511145, 3.178885, 14.84133], [7.241262, 2.164739, 13.009935], [-4.881699, 11.175352, 16.679835], [0.314147, 0.164592, 14.861725], [-4.880299, 11.189949, 13.026854], [-1.418862, 11.176247, 16.673316], [3.7818, 0.171491, 14.850088], [-1.420516, 11.183302, 13.007315], [7.243907, 8.166969, 16.668452], [-1.420696, 9.181086, 14.840294], [7.250169, 8.173885, 13.01441], [-3.152266, 8.170267, 16.668079], [-4.882171, 9.180376, 14.845092], [-3.152935, 8.174125, 13.010757], [2.040462, 11.17248, 16.673913], [7.243636, 0.164396, 14.841268], [2.049583, 11.168808, 13.009554], [5.507718, 11.171254, 16.68052], [10.706474, 0.157725, 14.852404], [5.521179, 11.173078, 13.029843], [0.309408, 8.171198, 16.668092], [5.511675, 9.171914, 14.846417], [0.306196, 8.168386, 13.00834], [3.774813, 8.167712, 16.668407], [2.043586, 9.173854, 14.840853], [3.778586, 8.167989, 13.011378]]}}, "notes_on_the_results": {"warnings": ["Whatever its alignment is said to be, the junction has next to no gap, by HSE06's or r²SCAN's edges or at the k-points of the strained stack. Electrons can then cross between the sheets, which the stack's coarse k-mesh counts badly, so the dipole, the barriers and the type of alignment are unreliable."]}, "run_times": ["r²SCAN+rVV10 relaxation of a free sheet in VASP, on 8×8 k-points (3 atoms): 341 s on 16 vCPUs (Intel Xeon).", "r²SCAN and HSE06 bands of a free sheet in VASP, on 12×12 k-points (3 atoms): 122 s on 16 vCPUs (AMD EPYC).", "r²SCAN bands of a free sheet with spin–orbit coupling in VASP, on 24×24 k-points (3 atoms): 206 s on 16 vCPUs (Intel Xeon).", "r²SCAN+rVV10 relaxation of a free sheet in VASP, on 5×5 k-points (12 atoms): 1,898 s on 16 vCPUs (Intel Xeon).", "r²SCAN and HSE06 bands of a free sheet in VASP, on 6×6 k-points (12 atoms): 557 s on 60 vCPUs (Intel Xeon).", "r²SCAN bands of a free sheet with spin–orbit coupling in VASP, on 6×6 k-points (12 atoms): 683 s on 60 vCPUs (Intel Xeon).", "r²SCAN+rVV10 search for the stack's spacing in VASP, on 2×2 k-points (87 atoms): 2,484 s on 60 vCPUs (AMD EPYC).", "r²SCAN+rVV10 relaxation of the stack in VASP, on 2×2 k-points (87 atoms): 3,008 s on 60 vCPUs (AMD EPYC).", "r²SCAN+rVV10 energy and dipole of the stack in VASP, on 2×2 k-points (87 atoms): 1,313 s on 60 vCPUs (AMD EPYC).", "r²SCAN+rVV10 energy and dipole of the stack's lower sheet in VASP, on 2×2 k-points (39 atoms): 364 s on 60 vCPUs (AMD EPYC).", "r²SCAN+rVV10 energy and dipole of the stack's upper sheet in VASP, on 2×2 k-points (48 atoms): 1,340 s on 60 vCPUs (AMD EPYC)."]}